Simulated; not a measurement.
{"formula": "Mg6RhCu2", "space_group": "P-3m1", "property": "electric field gradients and quadrupole couplings", "method": {"name": "r²SCAN", "program": "dft", "known_error": "In our tests on 74 crystals, 83 quadrupole couplings of various elements lay typically 10% from the measured ones, and within 25% four times in five, though small ones can be far off."}, "notes": ["The gradients are for atoms at rest. Vzz is the tensor's principal value of largest size. A coupling is the size of eQVzz/h, for the isotope's tabulated quadrupole moment Q (Stone, IAEA, INDC(NDS)-0833, 2021). A site's number counts its element's sites in the structure's order."], "caution": "Some of these results are doubtful; see the notes after them.", "structure": {"cell": {"a": 4.558, "c": 8.533}, "sites": [["Mg", "2c", 0, 0, 0.3004], ["Mg", "2d", "1/3", "2/3", 0.09], ["Mg", "2d", "1/3", "2/3", 0.4464], ["Rh", "1a", 0, 0, 0], ["Cu", "2d", "1/3", "2/3", 0.7724]], "relaxed_in": "r²SCAN", "starting_structure": "a calculated one from the Alexandria database"}, "values": {"sites": {"Mg1": {"Vzz_1e21_V_per_m2": -0.44, "asymmetry": 0.0, "isotope": "25Mg", "quadrupole_coupling_size_MHz": 2.1, "highest_NQR_line_MHz": 0.63}, "Mg2": {"Vzz_1e21_V_per_m2": 0.91, "asymmetry": 0.0, "isotope": "25Mg", "quadrupole_coupling_size_MHz": 4.37, "highest_NQR_line_MHz": 1.31}, "Mg3": {"Vzz_1e21_V_per_m2": -0.43, "asymmetry": 0.0, "isotope": "25Mg", "quadrupole_coupling_size_MHz": 2.05, "highest_NQR_line_MHz": 0.615}, "Rh": {"Vzz_1e21_V_per_m2": null}, "Cu": {"Vzz_1e21_V_per_m2": -0.39, "asymmetry": 0.0, "Vzz_axis": "along c (towards a neighbouring Mg)", "isotope": "63Cu", "quadrupole_coupling_size_MHz": 2.08, "highest_NQR_line_MHz": 1.04}}}, "ground_state": {"method": "r²SCAN", "program": "dft", "energy_above_hull_meV_per_atom": 107, "magnetic_order": "none"}, "notes_on_the_results": {"notes": ["In 10²¹ V/m², Vzz comes out as +0.05 (asymmetry 0.00) at Rh. That isn't given as a value, since it changes much with the k-points.", "At Cu, a coarser mesh of k-points changes the gradient by 14%.", "By Löwdin's projections, Cu's d orbitals hold 9.86 electrons, and dxy + dx²−y² − (dxz + dyz)/2 − dz² is 0.00, with z along the axis of Vzz. These counts move charge from anions to cations, so they compare only between sites with like neighbours, and to about 0.03 electron. A positive imbalance makes Vzz more positive, but uneven p orbitals, which aren't counted, often outweigh it.", "At Mg1, Mg2 and Mg3, a coarser mesh of k-points may change the gradient by up to a quarter, or by 0.04 × 10²¹ V/m² where it is small."]}, "run_times": {"this_property": ["r²SCAN single point with electric field gradients, 2 runs (9 atoms): 7 s (1,536 k-points) and 10 s (3,087 k-points) on 16 vCPUs (AMD EPYC).", "r²SCAN single point (9 atoms, 726 k-points): 39 s on 4 vCPUs (Intel Xeon).", "Together these used 7.1 vCPU-minutes."]}}